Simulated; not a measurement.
{"formula": "SrZrSe3", "space_group": "Pnma", "property": "Bader charges", "method": {"name": "r²SCAN+rVV10, with Bader's analysis of the density", "program": "our DFT code", "known_error": "In our tests on over 100 crystals, our DFT code's and VASP's mean charges of an element differed by 0.01 e in the median, and by about 0.3 e at most, in perchlorates, where our DFT code's match a calculation with all the electrons."}, "notes": ["Sites are numbered by element in the order of the structure's list, and are given only where an element's atoms differ by 0.05 e or more.", "A Bader charge is not an oxidation state: in a salt it's usually smaller, and in an alloy it also counts how the atoms share the space.", "Our own script averages the atoms' charges, and gives any maximum of the density on a bond between two like atoms of a non-metal or metalloid to those atoms."], "caution": "The crystal's structure or ground state is in some doubt; see the notes after the results.", "values": {"mean_charges_e": {"Sr": 1.53, "Zr": 2.05, "Se": -1.19}, "charges_of_unlike_sites_e": {"Se1": -1.24, "Se2": -1.2, "Se3": -1.14}, "mean_basin_volumes_Å3": {"Sr": 19.2, "Zr": 13.4, "Se": 32.0}}, "structure": {"cell": {"a": 8.955, "b": 3.968, "c": 14.495}, "sites": [["Sr", "4c", 0.0619, 0.25, 0.1782], ["Zr", "4c", 0.3293, 0.25, 0.9429], ["Se", "4c", 0.2082, 0.25, 0.7813], ["Se", "4c", 0.3398, 0.25, 0.5139], ["Se", "4c", 0.4815, 0.25, 0.108]], "relaxed_in": "r²SCAN+rVV10", "starting_structure": "a calculated one from the Materials Project"}, "ground_state": {"method": "r²SCAN+rVV10", "program": "our DFT code", "energy_above_hull_meV_per_atom": 0, "magnetic_order": "none"}, "notes_on_the_results": {"notes": ["The remaining notes are on the crystal's structure and ground state.", "In r²SCAN+rVV10, a gap as narrow as this crystal's is often half the real one, or less."]}, "run_times": {"this_property": ["Our DFT code, r²SCAN+rVV10 single point with Bader charges (20 atoms, 84 k-points): 21 s on 16 vCPUs (AMD EPYC)."]}}